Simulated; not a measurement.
{"formula": "V5Si3", "space_group": "I4/mcm", "property": "electric field gradients and quadrupole couplings", "method": {"name": "r²SCAN", "program": "dft", "known_error": "In our tests on 74 crystals, 83 quadrupole couplings of various elements lay typically 10% from the measured ones, and within 25% four times in five, though small ones can be far off."}, "notes": ["The gradients are for atoms at rest. Vzz is the tensor's principal value of largest size. A coupling is the size of eQVzz/h, for the isotope's tabulated quadrupole moment Q (Stone, IAEA, INDC(NDS)-0833, 2021). A site's number counts its element's sites in the structure's order.", "The remaining notes are on the crystal's structure and ground state.", "A crystal with this formula and space group has been made, but this one began from another, predicted structure, and needn't have the same arrangement of atoms."], "caution": "Some of these results are doubtful; see the notes after them.", "values": {"sites": {"V1": {"Vzz_1e21_V_per_m2": 2.99, "asymmetry": 0.0, "Vzz_axis": "along c", "isotope": "51V", "quadrupole_coupling_size_MHz": 3.76, "highest_NQR_line_MHz": 0.805}, "V2": {"Vzz_1e21_V_per_m2": -2.18, "asymmetry": 0.53, "Vzz_axis": "towards a neighbouring V", "isotope": "51V", "quadrupole_coupling_size_MHz": 2.75, "highest_NQR_line_MHz": 0.571}, "Si1": {"Vzz_1e21_V_per_m2": 1.61, "asymmetry": 0.0}, "Si2": {"Vzz_1e21_V_per_m2": 1.68, "asymmetry": 0.52}}}, "structure": {"cell": {"a": 6.162, "c": 10.958}, "sites": [["V", "4c", 0, 0, 0], ["V", "16l", 0.1657, 0.6657, 0.1515], ["Si", "4a", 0, 0, 0.25], ["Si", "8h", 0.3674, 0.8674, 0]], "relaxed_in": "r²SCAN", "starting_structure": "a calculated one from the Alexandria database"}, "ground_state": {"method": "r²SCAN", "program": "dft", "energy_above_hull_meV_per_atom": 35, "magnetic_order": "none"}, "notes_on_the_results": {"notes": ["By Löwdin's projections, V1's d orbitals hold 4.08 electrons, and dxy + dx²−y² − (dxz + dyz)/2 − dz² is +0.13, with z along the axis of Vzz; V2's d orbitals hold 4.07 electrons, and dxy + dx²−y² − (dxz + dyz)/2 − dz² is −0.12, with z along the axis of Vzz. These counts move charge from anions to cations, so they compare only between sites with like neighbours, and to about 0.03 electron. A positive imbalance makes Vzz more positive, but uneven p orbitals, which aren't counted, often outweigh it.", "At Si1 and Si2, a coarser mesh of k-points may change the gradient by up to a quarter, or by 0.04 × 10²¹ V/m² where it is small.", "The remaining notes are on the crystal's structure and ground state.", "The crystal lies 35 meV per atom above another structure of this formula, a measured one (COD 1539602) in space group I4/mcm too but with its atoms arranged differently."]}, "run_times": {"this_property": ["r²SCAN single point with electric field gradients (16 atoms, 972 k-points): 10 s on 16 vCPUs (AMD EPYC).", "r²SCAN single point with electric field gradients (16 atoms, 432 k-points): 20 s on 4 vCPUs (AMD EPYC).", "r²SCAN single point (16 atoms, 432 k-points): 30 s on 4 vCPUs (AMD EPYC).", "Together these used 6.0 vCPU-minutes."]}}